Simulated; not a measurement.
{"formula": "Li3Mn3RhS8", "space_group": "R-3m", "property": "Bader charges", "method": {"name": "r²SCAN, with Bader's analysis of the density", "program": "our DFT code", "known_error": "In our tests on over 100 crystals, our DFT code's and VASP's mean charges of an element differed by 0.01 e in the median, and by about 0.3 e at most, in perchlorates, where our DFT code's match a calculation with all the electrons."}, "notes": ["Sites are numbered by element in the order of the structure's list, and are given only where an element's atoms differ by 0.05 e or more.", "A Bader charge is not an oxidation state: in a salt it's usually smaller, and in an alloy it also counts how the atoms share the space.", "Our own script averages the atoms' charges, and gives any maximum of the density on a bond between two like atoms of a non-metal or metalloid to those atoms.", "Electrons between the atoms, as in an electride, count as an atom's unless the density has a maximum there.", "The remaining notes are on the crystal's structure and ground state.", "Without a U, r²SCAN can turn an insulating sulfide or selenide with moments into a metal, as r²SCAN did GaV₄S₈ in our tests, though most such metals had no gap in HSE06 either.", "r²SCAN can give a metal moments that are too large, or that the real one lacks, and can choose the wrong order."], "caution": "The crystal's structure or ground state is in some doubt; see the notes after the results.", "values": {"mean_charges_e": {"Li": 0.9, "Mn": 1.36, "Rh": 0.63, "S": -0.93}, "charges_of_unlike_sites_e": {"S1": -1.07, "S2": -0.88}, "mean_basin_volumes_Å3": {"Li": 3.6, "Mn": 9.6, "Rh": 13.6, "S": 25.0}}, "structure": {"cell": {"a": 6.965, "c": 18.071}, "sites": [["Li", "9d", 0.5, 0, 0.5], ["Mn", "9e", 0.5, 0, 0], ["Rh", "3a", 0, 0, 0], ["S", "6c", 0, 0, 0.2585], ["S", "18h", 0.1643, 0.8357, 0.0732]], "relaxed_in": "r²SCAN", "starting_structure": "a calculated one, made by putting other elements into a structure from the Materials Project or the Crystallography Open Database and relaxing it with the learned potential PET-OMat"}, "ground_state": {"method": "r²SCAN", "program": "our DFT code", "energy_above_hull_meV_per_atom": 33, "magnetic_order": "ferrimagnetic", "kind_of_order_is_decided_in_this_method": false}, "notes_on_the_results": {"notes": ["The remaining notes are on the crystal's structure and ground state.", "The magnetic order is undecided, since most of the net moment is that of Mn spins, alone or in chains or layers, on which the other spins' couplings largely cancel, and no order was obtained that differs only in that these alternate.", "In its magnetic order, a distortion strains the crystal by up to 0.8% and shifts atoms by up to 0.05 Å, which is averaged out in the structure that is given."]}, "run_times": {"this_property": ["Our DFT code, r²SCAN single point with Bader charges (15 atoms, 7×7×7 k-mesh, spin-polarised): 73 s on 16 vCPUs (Intel Xeon)."]}}